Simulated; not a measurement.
{"formula": "Nb2Fe3Si", "space_group": "P6_3/mmc", "property": "relaxed structure and formation energy", "method": {"name": "r²SCAN", "program": "dft", "known_error": "On magnetic metals in our tests, it missed measured formation enthalpies by 0.08 eV per atom and volumes by 2% on average. Its competing phases and elements may have used any of our builds. Put on one zero, their energies agreed within 0.13 meV per atom in nine of ten, but about one magnetic run in fifty ended in another state."}, "notes": ["A learned potential took the relaxation's first steps, and DFT finished it. No distortion of lower symmetry was looked for, except any that an order of spins or orbitals brings, so the crystal may be unstable against one.", "The hull is built from a list of measured and predicted phases of these elements, in the same method. Most of those were relaxed by a learned potential and then loosely by DFT, which in a few left the potential's cell as it was.", "In our tests the cohesive energies of 22 transition metals missed by 0.4 eV per atom on average, and a compound carries its elements' errors in proportion.", "The states at the Fermi level are averaged over about 0.1 eV.", "The formation energy is relative to bcc Nb, ferromagnetic bcc Fe and diamond Si.", "Our list of phases has no other structure of this formula, so none was compared.", "r²SCAN puts the magnetic metals Cr, Fe and Co too low in energy beside many of their compounds, so one that has been made can seem unstable, most of all where that element is among its competing phases. In our tests, the formation energies of CoSb, Co₂P, Zr₂Co, HfCo₂, FeGe, FeSi and Cr₃Si lay about 0.1 to 0.2 eV per atom above measured ones, but those of Pt's alloys with Cr or Fe (CrPt₃, FePt, FePt₃ and Fe₃Pt) lay about as far below.", "r²SCAN can give a metal moments that are too large, or that the real one lacks, and can choose the wrong order."], "values": {"formation_energy_eV_per_atom": -0.348, "energy_above_hull_meV_per_atom": 0, "cohesive_energy_eV_per_atom": 5.6, "band_gap_eV": 0.0, "states_at_fermi_level_per_eV_per_atom": 0.94, "unenhanced_sommerfeld_coefficient_mJ_per_K2_per_mol_of_atoms": 2.21, "density_g_per_cm3": 7.89, "volume_Å3_per_atom": 13.38, "magnetic_order": "antiferromagnetic", "kind_of_order_is_decided_in_this_method": true, "net_moment_μB_per_formula_unit": 0.0, "dimensions_of_bonding": 3, "is_polar": false, "nearest_neighbours_Å": {"Fe–Fe": 2.37, "Fe–Si": 2.45, "Nb–Si": 2.83}, "neighbours": {"Nb": "3 Si at 2.83 Å, 9 Fe at 2.84 Å and 4 Nb (3 at 2.95 and 1 at 3.01 Å)", "Fe": "4 Fe (2 at 2.37 and 2 at 2.45 Å), 2 Si at 2.45 Å and 6 Nb at 2.84 Å [icosahedron]", "Si": "6 Fe at 2.45 Å and 6 Nb at 2.83 Å [icosahedron]"}, "shortest_distances_of_other_pairs_Å": {"Si–Si": 3.99}, "lowest_mixture_of_other_formulas": [{"formula": "Nb5Si3", "space_group": "I4/mcm", "share_of_atoms": 0.444, "formation_energy_eV_per_atom": -0.738, "structure_is_from": "the Materials Project"}, {"formula": "NbFe5", "space_group": "F-43m", "share_of_atoms": 0.333, "formation_energy_eV_per_atom": -0.019, "structure_is_from": "Alexandria"}, {"formula": "Fe", "share_of_atoms": 0.222}], "energy_above_that_mixture_meV_per_atom": -13}, "structure": {"cell": {"a": 4.821, "c": 7.979}, "sites": [["Nb", "4f", "1/3", "2/3", 0.0616], ["Fe", "6h", 0.8304, 0.6608, 0.25], ["Si", "2a", 0, 0, 0]], "relaxed_in": "r²SCAN", "before_relaxation": {"source": "a calculated one, made by putting other elements into a structure from the Materials Project or the Crystallography Open Database and relaxing it with the learned potential PET-OMat", "space_group": "P6_3/mmc", "cell": {"a": 4.832, "c": 7.862}, "sites": [["Nb", "4f", "1/3", "2/3", 0.0635], ["Fe", "6h", 0.8293, 0.6586, 0.25], ["Si", "2a", 0, 0, 0]]}}, "notes_on_the_results": {"notes": ["The relaxed crystal is itself among the listed phases, one built by analogy with a form of Nb₂Co₃Si."]}, "run_times": {"relaxation_and_ground_state": ["r²SCAN single point, 7 runs (12 atoms): from 8 s (320 k-points, light settings) to 20 s (320 k-points, spin-polarised, light settings) on 4 vCPUs (AMD EPYC), summing to 1.7 min.", "r²SCAN single point, 16 runs (spin-polarised): from 10 s to 30 s (both of those: 12 atoms, 320 k-points, light settings) on 16 vCPUs (AMD EPYC), summing to 4.8 min.", "r²SCAN relaxation, 3 runs (12 atoms, 320 k-points, spin-polarised): from 15 s (7 steps) to 49 s (6 steps) on 16 vCPUs (AMD EPYC), summing to 80 s.", "r²SCAN single point with band energies (12 atoms, 700 k-points, bands at 138 k-points, spin-polarised): 30 s on 16 vCPUs (AMD EPYC).", "Together these used 1.9 vCPU-hours."]}}